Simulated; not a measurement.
{"formula": "Bi2In4S9", "space_group": "P-3c1", "property": "point defect", "of": {"defect": "S vacancy", "site": ["S", "12g", 0.0343, 0.3829, 0.919]}, "method": {"name": "HSE06 supercell at one k-point, with the atoms held where r²SCAN left them after a search in PBEsol, and corrected for its size", "program": "VASP 6.6.1, with our DFT code for the band gap and the permittivities, and pydefect 0.10.1 for the correction", "known_error": "Seven anion vacancies' levels were 0.5 eV from measured ones on average."}, "notes": ["Only the nearest neighbours are listed, so longer bonds may be left out.", "The remaining notes are on the crystal's structure and ground state.", "Without spin–orbit coupling, the gap in r²SCAN of a compound of Pb, Bi or Po can be far wider than the real one, as it is in PbTe and Bi₂Te₃.", "With spin–orbit coupling a gap in r²SCAN is usually too narrow, so it needn't be nearer the real one than the gap without."], "caution": "The crystal's structure or ground state is in some doubt; see the notes after the results.", "structure": {"cell": {"a": 6.765, "c": 18.208}, "sites": [["Bi", "4c", 0, 0, 0.146], ["In", "4d", "1/3", "2/3", 0.0199], ["In", "4d", "1/3", "2/3", 0.3154], ["S", "6f", 0.32, 0, 0.25], ["S", "12g", 0.0343, 0.3829, 0.919]], "relaxed_in": "r²SCAN", "starting_structure": "a calculated one from the Alexandria database"}, "values": {"host_band_gap_eV": 1.95, "stable_charges": [2, 0, -2], "transition_levels": [{"charges": "+2/0", "above_valence_band_eV": 1.39, "below_conduction_band_eV": 0.56}, {"charges": "0/-2", "above_valence_band_eV": 1.57, "below_conduction_band_eV": 0.38}]}, "ground_state": {"method": "r²SCAN", "program": "our DFT code", "energy_above_hull_meV_per_atom": 54, "magnetic_order": "none"}, "notes_on_the_results": {"notes": ["Charges from +2 to −2 were calculated, in a supercell of 90 atoms whose images lie 11.7 Å apart. There, at one mean-value k-point, away from Γ, VASP relaxed 17 defect structures with PBEsol, and then, with r²SCAN, the best at each charge that the defect held. A relaxation stops, often at its first step in the second functional, once it is predicted to gain under 4 meV more in the first or 8 meV in the second, and that gain is counted. One that runs out of steps may have up to 50 meV left. The size correction (after Kumagai and Oba) uses a static permittivity of 25 to 29 by axis. Of two sites it is on the one that is lowest at a charge of +2, by 0.42 eV in PBEsol. Its other charges were started only there, and on another site its levels may differ.", "VASP then ran HSE06 on six of the defect's structures and on the perfect cell, with the atoms held. Those are the states that were stable in r²SCAN or might become so, and the hybrid hasn't tested any other charge. The valence-band top is the perfect cell's highest level, moved by r²SCAN's step from its k-point to the true top, and the gap of 2.0 eV is HSE06's by our DFT code. These values leave out spin–orbit coupling, which narrows the ground state's gap by 0.22 eV.", "As the Fermi level rises through the gap, the defect's charge goes from +2 to 0, then −2. (+2/0) lies 1.39 eV above the valence-band top and 0.56 eV below the conduction-band bottom. It takes more than one electron at once (negative U), and there the charge +1 lies 0.34 eV higher. (0/−2) lies 1.57 eV above the valence-band top and 0.38 eV below the conduction-band bottom. It takes more than one electron at once (negative U), and there the charge −1 lies 0.35 eV higher.", "Counting from the valence-band top, the study from r²SCAN's energies, in the same gap, has (+2/0) at 1.27 eV; (0/−2) at 1.58 eV.", "At a charge of +2, its 3 nearest In (at first 2.59 to 2.73 Å away) move by 0.2 to 0.4 Å outwards, and its nearest Bi (at first 2.75 Å away) moves about 0.1 Å outwards. At a charge of 0, its 3 nearest In (at first 2.59 to 2.73 Å away) move by up to 0.3 Å outwards and 0.9 Å inwards, and its nearest Bi (at first 2.75 Å away) moves about 0.2 Å inwards. At a charge of −2, one Bi atom nearby moves 1.6 Å towards the site, and then has 1 S at 2.66 Å and 2 In at 2.94 to 2.97 Å.", "The remaining notes are on the crystal's structure and ground state.", "Another structure of this formula, a measured one (COD 2107395) in space group P2_1/m, lies 48 meV per atom below the crystal.", "The ground state's band edges weren't searched for again with spin–orbit coupling, so its gap with that may be too wide."]}, "run_times": {"this_property": ["Our DFT code, r²SCAN single point (30 atoms, 36 k-points): 20 s on 4 vCPUs (AMD EPYC).", "Our DFT code, HSE06 single point with band energies (30 atoms, 36 k-points, bands at 2 k-points): 3.6 min on 32 vCPUs (AMD EPYC).", "Our DFT code, r²SCAN single point with band energies (30 atoms, 36 k-points, bands at 4 k-points): 18 s on 16 vCPUs (AMD EPYC).", "Our DFT code, r²SCAN DFPT Γ-point phonons, permittivity and Born charges with their ground state (30 atoms, 36 k-points, further k-points of its own for the field's response): 2.3 min on 16 vCPUs (AMD EPYC).", "pydefect, finite-size charge corrections, 26 runs: 2 to 7 s each on 4 vCPUs, summing to 68 s.", "Its runs, timed or not, include those on the perfect crystal, and the semilocal search for the defect's structures."]}}